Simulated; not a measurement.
{"property": "charge levels of a point defect", "host": "litharge-type SnO", "formula": "SnO", "space_group": "P4/nmm", "defect": "Ga on a site of Sn", "symbol": "Ga_Sn", "method": "The defects' values and the gaps are calculated by DFT, and not measured. The main ones are the hybrid HSE06's, with r²SCAN's beside them where those were obtained. The program is the DFT code, a plane-wave PAW code, at 420 eV, with one mean-value k-point in each supercell. In every functional the cell is held at r²SCAN's lattice, and the host's sites and the distances between them are r²SCAN's. At each charge r²SCAN relaxed many starts in the small cell (sites, bonds made or broken, spins and random moves), and the best of those in the main cell. HSE06 then relaxed the best few at the charges that might be stable, with further starts where a carrier might settle on one atom. Charged cells have Kumagai and Oba's correction (Phys. Rev. B 89, 195205), by our own code, with the static permittivity. Band edges are the perfect crystal's in the same functional, a hybrid's from a coarse mesh plus r²SCAN's change to a fine one, and they aren't shifted to the measured gap. As a check of the size, r²SCAN's lowest structures were relaxed again in the large cell. There is no spin–orbit coupling, dispersion term or vibrational energy. Each run's spin is collinear and fixed. Open shells with no net spin were tried only on dangling bonds in a covalent crystal, or where some moments had turned over by themselves. Holes on separate anions were mostly tried only with parallel spins, so their net spin is undecided.", "known_error": "Against 60 measured levels of pairs, most of them in Si and none a deep one in an oxide, this method's HSE06 missed by 0.09 eV on average and by at most 0.42, so close levels or spins may be in the wrong order, and 14 of the 60 came out metastable or at or beyond a band's edge. Against 18 measured binding energies HSE06 missed by 0.21 eV on average and by at most 0.74, nearly always binding too strongly. Other functionals' values weren't checked against measurements. Levels in wide-gap oxides and nitrides are probably less sure, since they move with the share of exact exchange. The large cell moved about 95% of r²SCAN's levels and bindings by 0.09 eV or less, though it tends to move a layered host's further. Searching 61 defects again, with three times the random moves, found a lower state in HSE06 for 5 of them, by 0.2 to 0.5 eV, and at 7 of 183 stable charges.", "definitions": "Each charge has the lowest sites, shape and spin that were found for it, so a level may join states on unlike sites. Levels are thermodynamic. Stable charges, structures and unlabelled values are HSE06's. A level at or just beyond an edge is of a localised state, and may lie inside the real gap, above all where HSE06's is too narrow. Another functional's values are for the same charges, from its own valence band, and may lie outside its own gap. They're left out where no such state was obtained in it, or its lowest isn't counted. A state isn't counted if a carrier has over 30% of its weight spread on the far half of the atoms, so shallow, hydrogen-like levels are missing, and such a donor or acceptor shows as charged across the gap. Nor is one in which the host breaks down at an extreme charge, by joining its anions with more holes than the parts bring or by further atoms leaving their sites, though most that have a milder charge's shape do count, as do most pairs with v_O at +2. Such states weren't searched in full. A state's energy is its cell's less the perfect cell's, with its electrons exchanged at the valence band's top and no reservoir for its atoms. Its nearest atoms are in Å from its middle. An atom's moment is the spin in its share of the cell, which can be a neighbour's dangling bond's. A small v is a vacancy.", "notes_with_values_in_HSE06_unless_they_name_another_method": [], "band_gap_eV": {"HSE06": 0.61, "r2SCAN": 0.37}, "stable_charges_in_HSE06": [1, 0, -1], "charge_transition_levels": [{"transition": "(+1/0)", "above_valence_band_eV": {"HSE06": 0.16}, "below_conduction_band_in_HSE06_eV": 0.45}, {"transition": "(0/-1)", "above_valence_band_eV": {"HSE06": 0.23}, "below_conduction_band_in_HSE06_eV": 0.39}], "states": [{"method": "HSE06", "charge": 1, "stable_for_fermi_levels_eV": [0.0, 0.16], "net_spin_μB": 0, "structure": "One Ga lies 0.85 Å from a 4-fold site of Sn, with 4 O at 1.89 Å.", "energy_eV": {"HSE06": 2245.183}, "of_which_Kumagai_Oba_correction_eV": 0.021, "nearest_atoms": ["Ga 0.00 0.00 0.00", "O -1.85 -0.01 0.36", "O 1.85 0.01 0.36", "O -0.01 1.86 0.35", "O 0.01 -1.86 0.35"], "next_state_found": {"method": "HSE06", "higher_by_eV": {"HSE06": 0.25}, "net_spin_μB": 0, "structure": "One O lies between the sites, with 1 Ga at 1.79 Å and 1 Sn at 2.12 Å. One Ga lies 0.32 Å from a 4-fold site of Sn, with 4 O at 1.79 to 1.90 Å. A 4-fold site of O is empty, 3.13 Å from the O and 2.26 Å from the Ga. Those two atoms are 1.79 Å apart. Of the host's other atoms, these have drawn apart: Sn–O from 2.22 to 2.95 Å and Sn–O from 2.22 to 2.95 Å."}}, {"method": "HSE06", "charge": 0, "stable_for_fermi_levels_eV": [0.16, 0.23], "net_spin_μB": 1, "structure": "One Ga lies 0.33 Å from a 4-fold site of Sn, with 4 O at 2.03 to 2.04 Å. Its largest moments, in μB, are 0.51 on Ga.", "energy_eV": {"HSE06": 2245.346}, "of_which_Kumagai_Oba_correction_eV": 0, "nearest_atoms": ["Ga 0.00 0.00 0.00", "O 1.85 0.01 0.82", "O -1.85 0.00 0.82", "O 0.00 -1.87 0.81", "O 0.00 1.87 0.81"], "next_state_found": {"method": "HSE06", "higher_by_eV": {"HSE06": 0.09}, "net_spin_μB": 1, "structure": "One Ga lies on a 4-fold site of Sn, with 4 O at 2.22 Å. No atom near it has a moment of 0.1 μB."}}, {"method": "HSE06", "charge": -1, "stable_for_fermi_levels_eV": [0.23, 0.61], "net_spin_μB": 0, "structure": "One Ga lies on a 4-fold site of Sn, with 4 O at 2.26 to 2.28 Å.", "energy_eV": {"HSE06": 2245.572}, "of_which_Kumagai_Oba_correction_eV": 0.154, "nearest_atoms": ["Ga 0.00 0.00 0.00", "O 0.00 1.92 1.19", "O -0.01 -1.92 1.19", "O 1.94 -0.01 1.19", "O -1.95 0.00 1.19"]}], "search": {"charges_tried": [-3, -2, -1, 0, 1], "r2SCAN_relaxations_in_the_small_cell": 218, "r2SCAN_relaxations_in_the_main_cell": 18, "HSE06_relaxations": 6}, "host_crystal": {"lattice": "relaxed in r²SCAN", "primitive_cell_Å": ["3.8076 0.0000 0.0000", "0.0000 3.8076 0.0000", "0.0000 0.0000 4.9395"], "atoms_Å": ["Sn 0.9519 0.9519 1.1471", "Sn 2.8557 2.8557 3.7924", "O 2.8557 0.9519 0.0000", "O 0.9519 2.8557 0.0000"], "static_permittivity_in_r2SCAN_xx_yy_zz": [20.8, 20.8, 11.6], "supercells": {"small": {"atoms": 72, "nearest_image_Å": 11.3}, "main": {"atoms": 120, "nearest_image_Å": 13, "matrix": [[-1, -2, 2], [2, 1, 2], [-2, 3, 0]], "k_point": [0.23, -0.23, -0.25]}, "large": {"atoms": 240, "nearest_image_Å": 17}}}, "run_times": ["search of many r²SCAN relaxations, four at a time, in the small cell, 5 runs (72 atoms): 445 to 1,531 s each on 16 vCPUs (AMD EPYC).", "r²SCAN relaxation, in the main cell, 19 runs: 53 to 186 s each on 8 vCPUs (AMD EPYC).", "HSE06 band edges, in the primitive cell (4 atoms): 7 s on 32 vCPUs (AMD EPYC).", "r²SCAN band edges, in the primitive cell, 2 runs (4 atoms): 6 to 8 s each on 32 vCPUs (AMD EPYC).", "HSE06 relaxation, in the main cell, 7 runs: 6 to 11 s each on one H100.", "r²SCAN relaxation, in the large cell, 4 runs: 5 to 13 s each on one H100."]}